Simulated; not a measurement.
{"formula": "V6CoSi", "space_group": "Pm-3", "property": "optical response and colour of a metal", "method": {"name": "r²SCAN", "program": "dft", "known_error": "In our tests on 21 metals, its reflectance near 633 nm missed the measured one by 4 percentage points in the median, but by 19 to 28 in copper, TiN and AuAl₂, and in an earlier test by 38 in VN."}, "notes": ["The spectrum is that of independent particles, without local fields or spin–orbit coupling. The free electrons' damping isn't calculated, but taken as 0.1 eV. The transitions between bands are smeared by 0.1 eV, and their lifetimes, which would smooth peaks and dips, are left out.", "A reflectance is a flat surface's at normal incidence, and the colour is that of its mirror reflection in daylight. They and ε are means over polarisations. The film is free-standing and has that mean ε, and the sunlight is AM1.5G. The sphere is far smaller than the wavelength, and a value for a range is a mean over photon energy.", "These are the figures of the magnetic order that is given, and can change much with that order. The plasma energy and colour can be far off if the moments are false. Its magnetic order, with its orbitals, has less symmetry than the structure, and so adds to any difference between polarisations. Domains, or warmth, would average that part out.", "The lowest plasmon is taken as the first energy at which ε₁ rises through zero with an ε₂ under 2, or under 5 if that zero is sharp. The strongest peak of energy loss can lie far higher. Over 8 eV ε₁ often grazes zero, so the plasmon can be many eV wide, and another zero could have counted. Its energy hasn't been tested against measurement.", "The remaining notes are on the crystal's structure and ground state.", "r²SCAN puts the magnetic metals Cr, Fe and Co too low in energy beside many of their compounds, so one that has been made can seem unstable, most of all where that element is among its competing phases."], "caution": "The crystal's structure or ground state is in some doubt; see the notes after the results.", "values": {"unscreened_plasma_energy_of_free_electrons_eV": 2.56, "least_unscreened_plasma_energy_over_polarisations_eV": 2.44, "polarisation_of_plasmon_and_onset": "in the direction in which the crystal conducts best", "lowest_plasmon_eV": 19.65, "interband_onset_eV": null, "reflectance_percent": {"450 nm": 61, "550 nm": 65, "633 nm": 67, "650 nm": 68}, "permittivity_at_633_nm": {"ε1": -10, "ε2": 34}, "interband_ε2": {"0.5 eV": 91, "0.75 eV": 60, "1 eV": 64, "1.25 eV": 73, "1.5 eV": 54, "2 eV": 33, "3 eV": 18, "5 eV": 11}, "plasmonic_quality_−ε1/ε2_at_633_nm": 0.3, "colour_CIELAB": {"L*": 85, "a*": 0, "b*": 4, "C*": 4}, "sunlight_absorbed_by_an_opaque_piece_percent": 33, "daylight_through_a_10_nm_film_percent": 14, "absorption_of_a_small_sphere_in_water_um2_per_um3": {"400 to 700 nm": 11, "700 to 1350 nm": 2.5}, "mean_interband_ε2_from_800_to_2500_nm": 66}, "structure": {"cell": {"a": 4.649}, "sites": [["V", "6f", 0.2468, 0, 0.5], ["Co", "1a", 0, 0, 0], ["Si", "1b", 0.5, 0.5, 0.5]], "relaxed_in": "r²SCAN", "starting_structure": "a calculated one from the Open Quantum Materials Database"}, "ground_state": {"method": "r²SCAN", "program": "dft", "energy_above_hull_meV_per_atom": 30, "magnetic_order": "antiferromagnetic"}, "notes_on_the_results": {"notes": ["The free electrons' plasma energy is 2.56 eV (2.7 along a, 2.5 along b and 2.4 along c). The plasmon is given for light polarised in the direction in which the crystal conducts best. That polarisation's ε₁ first rises through zero at 0.67 eV, but with an ε₂ of 63 that is too damped to count as a plasmon. The lowest zero that is sharp, or has little loss, is the plasmon at 19.65 eV.", "For light polarised in the direction in which the crystal conducts best, the ε₂ of the transitions between bands is already over 1 at 0.3 eV, the lowest energy that is looked at, so no onset is given. A clear window, in which it stays under 1 just above the plasmon, is looked for only where the plasmon lies under 5 eV.", "The absorption of a small sphere of it in water has no strong, clear peak between 0.5 and 5 eV, but rises to 45 μm² per μm³ by 5 eV. The sphere's plasmon needs ε₁ near −3.5 and a small ε₂.", "From 0.60 eV to 0.67 eV, ε₁ is negative for one polarisation and positive for another, and that is the widest of several such stretches. But to count as hyperbolic it has to be larger in size than ε₂ in both, and no such range is 0.05 eV wide. Within that stretch it comes nearest at 0.64 eV, where ε is −4.8 + 67i along a and 4.9 + 69i along b.", "The remaining notes are on the crystal's structure and ground state.", "DFT often gives a metal weak moments that the real one lacks, so this one's may not be real."]}, "run_times": {"this_property": ["r²SCAN single point with independent-particle optics (16 atoms, 432 k-points, 235 bands, k·p interpolation between the k-points, spin-polarised): 4.0 min on 16 vCPUs (AMD EPYC)."]}}